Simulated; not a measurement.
{"formula": "Zn2Mo3O8", "space_group": "P6_3mc", "property": "core-level shift in X-ray photoemission", "of": {"line": "O 1s", "reference": "IrO₂, in space group 136"}, "method": {"name": "r²SCAN without a U or spin–orbit coupling, with a core electron taken out of one atom in a supercell of 78 atoms, and the valence electrons relaxed (ΔSCF). Our own script subtracts the reference crystal's result", "program": "VASP 6.6.1, with our DFT code and pydefect 0.10.1 for a charged supercell's images", "known_error": "In our tests on 16 lines of oxides with a gap, 11 shifts were 0.4 to 1.5 eV above the measured ones, by 1.1 on average, and the others, which were Ti's and those of the narrow-gap Bi₂O₂Se, were up to 0.8 below them."}, "notes": ["The hole leaves the supercell charged. The screening part includes a correction of +0.35 eV for its periodic images, with the electrons' permittivity of 4.5 to 7.1 that our DFT code gives in r²SCAN.", "Counted from the valence band's top, as the known error's measurements of such crystals are too, a shift tells as much of that top as of the atom's charge. Counted from the Fermi level, as most spectra are, the line would lie higher by up to that top's real distance from the conduction band. The top is r²SCAN's, whose error differs between kinds of state, so a small shift between two crystals with unlike tops may be the functional's.", "The sites of O are numbered as the structure lists them, and a value without a site is the mean over its atoms.", "A positive shift is a higher binding energy than the reference's. The initial-state part is from the level's depth in the ground state, and the screening part is positive where the hole is screened less well than in the reference. Satellites, vibrations and surfaces are left out.", "The level's depth is from the crystal's own cell, and the screening part from two runs of the supercell with the same settings, with the hole and without. There the hole's atom is a species of its own, and the others may have softer PAW files.", "The reference was calculated at its measured structure.", "The remaining notes are on the crystal's structure and ground state.", "In our tests on oxides, the gap in r²SCAN with a U missed measured ones by 0.5 eV on average, and was about as often too wide as too narrow.", "A U works against bonds between atoms of Mo or W, and favours moments in their place: in our tests with r²SCAN, it removed the pairs of MoO₂'s measured structure, and took the real La₂Mo₂O₇ from 9 to 67 meV per atom above the hull. This crystal has such bonds, so its energy above the hull is probably too high."], "values": {"binding_energy_from_the_valence_band_top_eV": 529.48, "binding_energy_shift_eV": -0.52, "initial_state_part_eV": -1.51, "screening_part_eV": 0.99, "binding_energy_from_the_valence_band_top_by_site_eV": {"O1": 529.61, "O2": 529.5, "O3": 529.64, "O4": 529.27}, "binding_energy_shift_by_site_eV": {"O1": -0.39, "O2": -0.5, "O3": -0.36, "O4": -0.73}, "initial_state_part_by_site_eV": {"O1": -1.22, "O2": -1.61, "O3": -1.24, "O4": -1.84}, "screening_part_by_site_eV": {"O1": 0.83, "O2": 1.11, "O3": 0.87, "O4": 1.11}, "counted_from": "the valence band's top", "reference_counted_from": "the Fermi level"}, "structure": {"cell": {"a": 5.773, "c": 9.91}, "sites": [["Zn", "2b", "1/3", "2/3", 0], ["Zn", "2b", "1/3", "2/3", 0.4318], ["Mo", "6c", 0.1454, 0.8546, 0.6982], ["O", "2a", 0, 0, 0.0554], ["O", "2b", "1/3", "2/3", 0.8039], ["O", "6c", 0.1669, 0.8331, 0.3146], ["O", "6c", 0.4882, 0.5118, 0.5831]], "relaxed_in": "r²SCAN+U (U = 2.7 eV on Mo)", "starting_structure": "a measured one from the Crystallography Open Database"}, "ground_state": {"method": "r²SCAN+U", "program": "our DFT code", "energy_above_hull_meV_per_atom": 94, "magnetic_order": "none"}, "run_times": {"this_property": ["Our DFT code, r²SCAN DFPT permittivity and Born charges with their ground state (26 atoms, 75 k-points, 144-point k-mesh for the field's response in a reduced basis): 2.0 min on 16 vCPUs (AMD EPYC).", "pydefect, image-charge correction: 2 s on 4 vCPUs (Intel Xeon).", "Its runs, timed or not, include those on its reference."]}}